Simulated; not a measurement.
{"formula": "LiY2MoO6", "space_group": "P2_1/c", "property": "magnetic ground state among collinear orders", "method": {"name": "r²SCAN+U (U = 2.7 eV on Mo)", "program": "dft", "known_error": "On oxides and halides with a U in our tests, it told rightly whether a magnet has a net moment or is an antiferromagnet in 158 of 184, missed measured ordered moments by 0.3 μB on average, and gave an order to 10 of 11 that really have none. Its competing phases and elements may have used any of our builds. Put on one zero, their energies agreed within 0.13 meV per atom in nine of ten, but about one magnetic run in fifty ended in another state."}, "notes": ["The moments are spins alone, and a site's is that within a sphere whose radius is about 0.4 of its atom's shortest bond. That holds only a third to three quarters of a 4d or 5d ion's spin.", "A label such as O1 counts that element's sites, in the structure's order.", "The gap in r²SCAN+U may be too narrow, but a U on Mo or W can also open a gap in a crystal that is really a metal.", "A U can give moments to a compound with one d electron that really has none, as it does the metal SrVO₃, and VO₂, whose ions really pair."], "caution": "Some of these results are doubtful; see the notes after them.", "structure": {"cell": {"a": 5.317, "b": 5.624, "c": 9.186, "beta": 122.91}, "sites": [["Li", "2a", 0, 0, 0], ["Y", "4e", 0.2202, 0.0744, 0.7417], ["Mo", "2d", 0.5, 0, 0.5], ["O", "4e", 0.1366, 0.1854, 0.442], ["O", "4e", 0.264, 0.7145, 0.4325], ["O", "4e", 0.3806, 0.0493, 0.2553]], "relaxed_in": "r²SCAN+U (U = 2.7 eV on Mo)", "starting_structure": "a guess, made by putting other elements into another crystal's structure, and relaxing or resizing it with learned potentials"}, "values": {"magnetic_order": "antiferromagnetic", "kind_of_order_is_decided_in_this_method": false, "net_moment_μB_per_formula_unit": 0.0, "site_moments_μB": {"Mo": [0.52, -0.52], "O1": [0.04, -0.04], "O3": [0.03, -0.03]}, "list_of_orders": [{"order": "the ground state's order (spins opposed in all of the Mo–Mo pairs at 5.32 Å, all at 5.39 Å and none at 5.62 Å)", "energy_meV_per_magnetic_atom": -0.3}, {"order": "parallel spins", "energy_meV_per_magnetic_atom": 0}, {"order": "spins opposed in none of the Mo–Mo pairs at 5.32 Å, half at 5.39 Å and none at 5.62 Å", "energy_meV_per_magnetic_atom": 1.0}, {"order": "spins opposed in all of the Mo–Mo pairs at 5.32 Å, half at 5.39 Å and none at 5.62 Å", "energy_meV_per_magnetic_atom": 1.1}]}, "ground_state": {"method": "r²SCAN+U", "program": "dft", "energy_above_hull_meV_per_atom": 35}, "notes_on_the_results": {"notes": ["By their coarse meshes of k-points, the list's energies can be several meV off.", "The magnetic order is undecided, since the lowest states are too close to rank with confidence. One of them has a net moment of 1.0 μB per formula unit, and the values are for another. Spins are opposed in all of the Mo–Mo pairs at 5.32 Å and in all at 5.39 Å. The spins form alternating (1 0 −2) layers, 4.3 Å apart.", "This is the lowest state found from nine collinear starts. The list's distances and energies, per Mo, are from rougher runs with fewer k-points, on the structure relaxed from parallel spins. With the full k-points, and relaxed only where that promised a gain, this state lies 0.3 meV per Mo below parallel spins. Relaxing this order promised next to no gain, so its structure is the one to which the parallel start relaxed. The gap depends on the order: in r²SCAN+U and on the same k-points, another state, with a net moment of 1.0 μB per formula unit, has a gap that is 0.25 eV narrower. The list leaves out further states, from +1.2 up.", "The electrons with a U may settle in several states, and this is the lowest that a search found in this cell."]}}